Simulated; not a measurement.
{"formula": "Cs2ZnS2", "space_group": "Ibam", "property": "spin–orbit splittings at the band edges", "method": {"name": "r²SCAN with spin–orbit coupling", "program": "dft", "known_error": "In our tests on 11 semiconductors with no atom heavier than tellurium, r²SCAN's split-off energies were typically 5% under the measured ones (in Carrier and Wei, arXiv:cond-mat/0403409), while its gaps are usually too narrow, and its spin splittings have had only one test against measurement (Sakano et al., arXiv:1205.3005)."}, "notes": ["The bands, and so the gap, were made self-consistent with spin–orbit coupling, with no atom moved.", "The crystal has an inversion, which with time reversal keeps every level twofold, so no band's spins are split.", "Coordinates of k are in the reciprocal axes of the conventional cell.", "The remaining notes are on the crystal's structure and ground state.", "The gap in r²SCAN+rVV10 is typically 20 to 30% too narrow, by our tests."], "values": {"r²SCAN_gap_without_the_coupling_eV": 3.32, "r²SCAN_gap_with_the_coupling_eV": 3.32, "valence_top_at": "near k = (0, 1, 0.25)", "conduction_bottom_at": "Γ", "valence_spin_splitting_meV": 0, "valence_spin_splitting_coefficient_α_eV_Å": 0, "conduction_spin_splitting_meV": 0, "conduction_spin_splitting_coefficient_α_eV_Å": 0}, "structure": {"cell": {"a": 7.167, "b": 13.793, "c": 6.344}, "sites": [["Cs", "8j", 0.166, 0.3507, 0], ["Zn", "4a", 0, 0, 0.25], ["S", "8j", 0.1719, 0.0928, 0]], "relaxed_in": "r²SCAN+rVV10", "starting_structure": "a calculated one, made by putting other elements into a structure from the Materials Project or the Crystallography Open Database and relaxing it with the learned potential PET-OMat"}, "ground_state": {"method": "r²SCAN+rVV10", "program": "dft", "energy_above_hull_meV_per_atom": 0, "magnetic_order": "none"}, "notes_on_the_results": {"notes": ["Without the coupling, neither edge is a threefold level that lies clear of the other bands, so no split-off energy is given."]}, "run_times": {"this_property": ["r²SCAN single point, 2 runs (10 atoms): 8 s (32 k-points) and 16 s (128 k-points) on 4 vCPUs (Intel Xeon).", "r²SCAN single point with band energies, 3 runs (10 atoms, 32 k-points): from 10 s (bands at 11 k-points) to 25 s (bands at 61 k-points) on 4 vCPUs (Intel Xeon), summing to 53 s.", "r²SCAN+SOC single point with band energies (10 atoms, 32 k-points, with a search for the band edges over many further k-points): 19 s on 16 vCPUs (Intel Xeon).", "Together these used 10 vCPU-minutes."]}}